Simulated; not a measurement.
{"formula": "Ba6Er2Ga4O15", "space_group": "P2/c", "property": "refractive index and optical absorption", "method": {"name": "r²SCAN by independent particles, moved to HSE06's gap, without excitons, local fields, phonons or spin–orbit coupling", "program": "our DFT code", "known_error": "We have no test with 4f electrons held in the core, and in our tests on 54 other crystals with direct gaps over 1.2 eV, it missed the refractive index measured below the gap by 3% on average."}, "notes": ["The 4f electrons of Er are held in the core, so every transition from or to them is missing, and the real crystal can absorb light below these onsets.", "The remaining notes are on the crystal's structure and ground state.", "Er is calculated as trivalent, with its 4f electrons held in the core, so their moment and levels are left out. Its PAW file is pslibrary's, regenerated with an added f projector that was set by agreement with VASP.", "The gap in r²SCAN is usually too narrow, but the 4f levels that are left out, above all Pr's and Tb's, can really lie inside a wide gap, and make the real one narrower still."], "values": {"refractive_index_at_long_wavelengths": 1.87, "electronic_permittivity": 3.49, "refractive_index_at_589_nm": 1.9, "refractive_index_at_589_nm_by_polarisation": {"at 40° from a": 1.89, "along b": 1.89, "at 38° from c": 1.92}, "birefringence_at_long_wavelengths": 0.026, "birefringence_at_589_nm": 0.027, "abbe_number": 43, "onset_of_direct_absorption_at_1_per_μm_eV": 5.29, "onset_above_band_gap_eV": 0.05, "onset_of_direct_absorption_at_10_per_μm_eV": 6.34, "direct_absorption_at_589_nm_per_μm": 0, "efficiency_of_an_ideal_solar_cell_0.5_μm_thick_by_direct_absorption_percent": 0.0}, "structure": {"cell": {"a": 7.919, "b": 5.956, "c": 18.426, "beta": 91.33}, "sites": [["Ba", "2e", 0, 0.2226, 0.25], ["Ba", "2f", 0.5, 0.1747, 0.25], ["Ba", "4g", 0.0258, 0.25, 0.5898], ["Ba", "4g", 0.4997, 0.254, 0.9212], ["Er", "4g", 0.2468, 0.2485, 0.4104], ["Ga", "4g", 0.23, 0.2716, 0.767], ["Ga", "4g", 0.2452, 0.2459, 0.0579], ["O", "2e", 0, 0.6951, 0.25], ["O", "4g", 0.046, 0.2661, 0.1083], ["O", "4g", 0.2323, 0.0125, 0.5014], ["O", "4g", 0.2329, 0.4856, 0.992], ["O", "4g", 0.2467, 0.045, 0.8365], ["O", "4g", 0.2781, 0.461, 0.3117], ["O", "4g", 0.3118, 0.1659, 0.683], ["O", "4g", 0.4687, 0.2538, 0.0899]], "relaxed_in": "r²SCAN", "starting_structure": "a calculated one from the Materials Project"}, "ground_state": {"method": "r²SCAN", "program": "our DFT code", "energy_above_hull_meV_per_atom": 0, "magnetic_order_without_4f_moments": "none"}, "notes_on_the_results": {"notes": ["Every transition is moved up by 0.99 eV, which makes the least direct gap 5.24 eV, as in HSE06. That is also its band gap.", "The transition across r²SCAN's least direct gap, at Γ, is allowed: its Kane energy 2|p|²/m is 1.33 eV, as a mean over polarisations. Another strong transition lies only 0.06 eV higher, and isn't counted.", "The polarisations' onsets lie close together: their spread, from where one reaches 1 per μm to where all do, is 0.07 eV.", "Up to 12 eV, the mean ε₂, smoothed by 0.1 eV, has a peak of 5.2 at 8.2 eV.", "The onsets share the error of HSE06's gap. In our tests on crystals other than halides to which it gave 4 to 6 eV, HSE06 missed 14 measured band gaps by 0.4 eV on average, nearly always too narrow, and 28 edges of absorption by as much, either way."]}, "run_times": {"this_property": ["Our DFT code, HSE06 single point with band energies (54 atoms, 8 k-points, bands at 4 k-points): 8.7 min on 32 vCPUs (AMD EPYC).", "Our DFT code, r²SCAN single point with independent-particle optics (54 atoms, 24 k-points, 12-point k-mesh for the optics, 481 bands, k·p interpolation between the k-points): 1.7 min on 16 vCPUs (AMD EPYC).", "Our DFT code, r²SCAN single point with independent-particle optics (54 atoms, 24 k-points, 1 k-point for the optics, 178 empty bands): 64 s on 16 vCPUs (AMD EPYC).", "Together these used 5.4 vCPU-hours."]}}